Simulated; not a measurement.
{"material": "amorphous SiO₂/largely crystalline HfO₂ with an oxide layer of 75% Sc and 25% Zr", "family": "dipole layers between amorphous silica and largely crystalline hafnia", "design": {"dopant": "Sc", "codopant": "Zr", "share": 25}, "added_cations_1e14_per_cm2": {"Sc": 5.44, "Zr": 1.81}, "method": "Learned potentials made this structure. NEP89 quenched the two films, and PET-MAD relaxed them, and then, with every mass set to 25 u, melted the middle of the stack at 5000 K, held it at 3200 K for 4.5 ps, cooled it to 1400 K in 9 ps and then to 100 K, and relaxed it. r²SCAN at 500 eV (PAW, Γ point, dipole correction) then relaxed it for up to 12 steps, towards 0.12 eV/Å. Atoms tagged 0 stayed where the potentials put them, and those tagged 2 moved as one body. The undoped stacks' and crystalline oxides' values were calculated beforehand in the DFT code, with the same PAW files. A threshold shift is the vacuum step of a blank, which is the same stack with a layer of HfO₂, less this stack's.", "check_against_measurements": "This method missed its check: for six elements, differences between mean shifts were 0.32 V off, where 0.25 was allowed and predicting no change gives 0.44. That supports a large change's direction, and not its size. The other quantities are unchecked. Measured with Sc alone, in other stacks: −0.05 V for a whole film of its oxide, with fixed charge taken out (Adachi et al., ECS Transactions 11(4), 157, 2007). No measured shift was compared for Zr.", "limits": "There is no silicon channel, gate metal or fixed charge, and the layer was put at the interface by hand. The potentials have no explicit long-range electrostatics. PET-MAD's energies favour large dipoles more than r²SCAN's do, so it probably exaggerates differences between layers. The slab's free faces can set its gap. The melt's height is fixed by an assumed volume for each oxide, which the added thickness mostly repeats.", "note": "This is one small glass. Its step scatters from glass to glass by 0.6 to 1.2 V, depending on the layer, so only the mean of many is a prediction. A state's shares are as the DFT code divides it among the atoms, and another division would give other shares.", "zero_of_the_shifts": "The blank only adds HfO₂ to HfO₂, which should shift nothing, yet its vacuum step lies 0.26 ± 0.05 V from that of the stack with no layer, for an unknown cause. So the zero of these shifts is unsure by about that much, and those from the blank were mostly more negative than the measured ones. This layer's mean shift is negative from the blank and positive from the stack with no layer, so the calculation doesn't show which way it moves a threshold.", "threshold_shift_of_all_cells_V": {"mean": -0.124, "standard_error": 0.065, "cells": 127, "mean_from_the_stack_with_no_layer": 0.14}, "r2SCAN": {"vacuum_step_hafnia_less_silica_eV": -2.07, "slab_gap_eV": 3.928, "highest_filled_state_shares": {"O": 0.96, "Si": 0.02, "Hf": 0.01, "Sc": 0.01, "Zr": 0.0}, "lowest_empty_state_shares": {"O": 0.39, "Si": 0.0, "Hf": 0.52, "Sc": 0.08, "Zr": 0.02}, "threshold_shift_V": 0.444, "largest_force_left_eV_per_angstrom": 0.08, "dopants": {"Sc": {"effective_coordination_number": 4.8, "oxygen_bond_angstrom": 2.048, "share_of_its_oxygens_on_Si": 0.26, "share_of_its_oxygens_on_Hf": 0.81}, "Zr": {"effective_coordination_number": 4.91, "oxygen_bond_angstrom": 2.076, "share_of_its_oxygens_on_Si": 0.17, "share_of_its_oxygens_on_Hf": 0.67}}, "Si_O_Si_bridges": 43, "oxygens_on_one_Si": 10, "O_O_bonds": 0}, "structure_from_the_learned_potentials": {"cell_angstrom": [10.5, 10.5, 29.0], "elements": "O Si O O O O O O O O O O O Si Si Si O O Si Si O O O O Si Si O Si Si O Si O Si O O O O Si O Si Si O O O Si O O O O O Si O O O O O O O Si O Si O Si O O Si Si Si Si O O O O Hf O O O Hf O O O Hf O O Hf O O Hf Hf O O Hf O O O O Hf O O O O Hf Hf O Hf O Hf Hf O Hf O O O Hf O O Hf O O Hf O O O Hf Hf O Hf O O O O Hf Hf O O Hf O O O O O Hf O O Sc O O Sc O Sc O Sc O O O O Zr O Zr Sc O Sc O O O", "tags": "100110001110111100110010000011100110110001111101011010011110000111001100121121222111221122211111122121222221211212221121221121112212211221112221111111111111111111111", "positions_angstrom": [[7.522, 10.437, 17.036], [8.002, 7.991, 6.138], [7.133, 3.147, 7.508], [8.0, 6.514, 9.496], [0.898, 5.583, 10.318], [8.863, 3.274, 5.601], [6.727, 7.056, 5.751], [1.797, 2.548, 8.587], [0.068, 7.05, 12.342], [4.388, 3.567, 12.799], [3.268, 6.457, 11.126], [3.029, 1.208, 6.674], [6.951, 5.792, 16.084], [5.922, 1.122, 10.943], [0.735, 2.873, 12.068], [3.651, 7.768, 12.016], [7.755, 9.486, 5.476], [6.931, 1.698, 5.252], [3.577, 2.944, 11.562], [9.444, 9.342, 15.004], [6.109, 5.636, 7.884], [7.339, 0.576, 7.612], [0.097, 2.744, 10.595], [2.779, 5.827, 8.489], [5.842, 5.8, 6.297], [6.678, 1.872, 8.379], [9.803, 2.257, 8.056], [6.895, 0.259, 6.053], [4.841, 9.102, 9.628], [0.164, 9.022, 14.005], [10.485, 5.606, 11.676], [10.271, 7.116, 8.269], [10.006, 3.238, 6.738], [4.862, 7.616, 13.067], [4.431, 1.754, 10.887], [5.298, 10.439, 6.056], [6.338, 5.283, 10.753], [7.381, 5.055, 12.083], [10.113, 4.796, 7.184], [2.876, 5.554, 6.89], [8.895, 7.682, 8.927], [6.934, 2.001, 9.962], [7.351, 3.529, 12.723], [5.924, 10.164, 10.219], [0.862, 8.392, 12.705], [6.452, 1.176, 12.466], [8.03, 8.326, 7.722], [3.11, 4.026, 10.45], [1.516, 6.285, 6.304], [8.438, 8.11, 15.287], [10.109, 10.018, 10.582], [4.183, 9.732, 8.221], [10.328, 9.72, 16.4], [0.881, 2.665, 6.089], [4.234, 6.1, 6.166], [9.246, 8.794, 10.006], [0.802, 9.425, 11.484], [3.798, 8.916, 10.859], [2.519, 5.49, 10.071], [3.01, 3.944, 6.696], [10.464, 6.344, 6.845], [6.355, 4.455, 5.481], [4.367, 0.51, 7.259], [2.204, 2.24, 12.137], [0.376, 0.382, 9.44], [6.413, 6.235, 9.397], [2.219, 2.569, 7.008], [7.271, 3.165, 5.896], [0.404, 1.971, 9.197], [5.551, 7.633, 9.438], [9.401, 7.14, 5.839], [5.075, 1.674, 8.162], [3.854, 6.832, 20.075], [9.124, 10.065, 23.32], [4.719, 10.186, 18.204], [5.583, 8.844, 15.816], [5.624, 8.602, 21.927], [5.775, 2.901, 14.021], [2.124, 0.824, 21.74], [2.125, 3.35, 21.929], [7.375, 0.859, 23.696], [5.911, 7.144, 14.691], [5.91, 2.118, 17.77], [9.401, 9.615, 19.018], [7.373, 7.483, 22.217], [3.872, 6.109, 23.688], [4.167, 6.73, 15.88], [3.994, 8.467, 17.142], [2.125, 10.067, 23.322], [3.875, 8.917, 23.748], [9.122, 0.819, 21.737], [5.63, 1.078, 19.48], [7.1, 10.132, 19.718], [10.045, 4.543, 16.805], [1.577, 10.068, 18.447], [7.469, 7.273, 20.092], [6.552, 3.972, 17.13], [3.874, 0.859, 23.692], [2.124, 8.6, 21.93], [5.029, 3.95, 15.681], [5.625, 6.076, 21.735], [2.03, 6.109, 19.515], [3.874, 2.234, 22.221], [9.124, 3.345, 21.932], [5.624, 4.818, 23.317], [7.371, 3.669, 23.747], [3.873, 7.485, 22.219], [1.507, 0.482, 16.632], [7.373, 8.917, 23.744], [3.506, 4.953, 16.514], [3.904, 1.904, 20.117], [0.376, 3.666, 23.747], [7.331, 2.115, 20.148], [5.625, 10.068, 23.32], [9.126, 8.596, 21.929], [0.372, 6.107, 23.697], [8.918, 0.939, 19.68], [2.251, 4.66, 18.146], [9.128, 6.069, 21.736], [0.447, 3.346, 18.135], [2.118, 6.073, 21.738], [3.875, 3.668, 23.747], [0.171, 4.751, 19.592], [5.726, 6.184, 19.509], [0.374, 7.48, 22.222], [0.393, 7.31, 19.995], [9.063, 5.976, 19.572], [5.732, 7.704, 18.237], [0.375, 8.916, 23.748], [7.374, 6.11, 23.688], [5.094, 1.294, 14.789], [2.124, 4.817, 23.32], [7.373, 2.232, 22.222], [7.491, 2.826, 15.583], [4.967, 4.914, 18.128], [0.375, 2.231, 22.221], [5.624, 3.351, 21.926], [0.351, 1.929, 20.046], [2.404, 8.11, 13.002], [2.01, 2.015, 17.852], [5.627, 0.825, 21.74], [9.124, 4.816, 23.321], [0.372, 0.857, 23.692], [7.477, 4.933, 18.858], [0.348, 8.498, 18.258], [2.098, 4.377, 15.291], [10.268, 2.386, 13.275], [5.578, 0.386, 16.366], [0.817, 4.457, 12.553], [8.877, 6.195, 15.973], [2.24, 7.436, 17.936], [8.726, 1.416, 16.256], [6.941, 6.043, 13.292], [0.238, 2.021, 15.94], [8.716, 0.231, 14.52], [8.939, 5.193, 11.551], [0.258, 3.908, 14.821], [9.218, 2.146, 18.095], [7.534, 8.843, 18.288], [2.16, 1.047, 19.654], [9.135, 7.213, 17.914], [8.428, 1.48, 12.833], [9.662, 5.422, 14.417], [3.06, 9.923, 16.096], [9.133, 0.432, 11.45]]}, "structure_after_r2SCAN": {"cell_angstrom": [10.5, 10.5, 29.0], "elements": "O Si O O O O O O O O O O O Si Si Si O O Si Si O O O O Si Si O Si Si O Si O Si O O O O Si O Si Si O O O Si O O O O O Si O O O O O O O Si O Si O Si O O Si Si Si Si O O O O Hf O O O Hf O O O Hf O O Hf O O Hf Hf O O Hf O O O O Hf O O O O Hf Hf O Hf O Hf Hf O Hf O O O Hf O O Hf O O Hf O O O Hf Hf O Hf O O O O Hf Hf O O Hf O O O O O Hf O O Sc O O Sc O Sc O Sc O O O O Zr O Zr Sc O Sc O O O", "tags": "100110001110111100110010000011100110110001111101011010011110000111001100121121222111221122211111122121222221211212221121221121112212211221112221111111111111111111111", "positions_angstrom": [[7.218, 10.403, 16.829], [8.002, 7.991, 6.138], [7.133, 3.147, 7.508], [7.966, 6.554, 9.522], [0.807, 5.43, 10.178], [8.863, 3.274, 5.601], [6.727, 7.056, 5.751], [1.797, 2.548, 8.587], [0.027, 7.055, 12.032], [4.319, 3.611, 12.685], [3.075, 6.434, 11.123], [3.029, 1.208, 6.674], [6.71, 5.709, 15.942], [5.819, 1.1, 10.906], [0.682, 2.861, 12.014], [3.49, 7.758, 11.964], [7.755, 9.486, 5.476], [6.931, 1.698, 5.252], [3.501, 2.929, 11.491], [9.136, 9.261, 14.831], [6.109, 5.636, 7.884], [7.339, 0.576, 7.612], [0.05, 2.718, 10.552], [2.779, 5.827, 8.489], [5.842, 5.8, 6.297], [6.678, 1.872, 8.379], [9.803, 2.257, 8.056], [6.895, 0.259, 6.053], [4.778, 9.074, 9.622], [-0.104, 8.718, 13.996], [10.41, 5.553, 11.533], [10.271, 7.116, 8.269], [10.006, 3.238, 6.738], [4.728, 7.59, 12.974], [4.329, 1.718, 10.824], [5.298, 10.439, 6.056], [6.28, 5.263, 10.705], [7.312, 5.044, 12.02], [10.113, 4.796, 7.184], [2.876, 5.554, 6.89], [8.895, 7.682, 8.927], [6.866, 1.988, 9.972], [7.27, 3.526, 12.664], [5.853, 10.12, 10.253], [0.704, 8.361, 12.652], [6.316, 1.19, 12.441], [8.03, 8.326, 7.722], [3.063, 4.001, 10.376], [1.516, 6.285, 6.304], [8.033, 8.095, 15.111], [10.028, 10.073, 10.548], [4.183, 9.732, 8.221], [9.975, 9.712, 16.23], [0.881, 2.665, 6.089], [4.234, 6.1, 6.166], [9.264, 8.783, 10.003], [0.606, 9.598, 11.646], [3.667, 8.886, 10.794], [2.435, 5.446, 10.024], [3.01, 3.944, 6.696], [10.464, 6.344, 6.845], [6.355, 4.455, 5.481], [4.367, 0.51, 7.259], [2.144, 2.23, 12.108], [0.401, 0.362, 9.427], [6.385, 6.243, 9.384], [2.219, 2.569, 7.008], [7.271, 3.165, 5.896], [0.409, 1.95, 9.171], [5.493, 7.616, 9.44], [9.401, 7.14, 5.839], [5.075, 1.674, 8.162], [3.523, 6.756, 19.861], [8.782, 9.979, 23.104], [4.387, 10.109, 18.048], [5.328, 8.813, 15.708], [5.282, 8.516, 21.711], [5.632, 2.823, 13.906], [1.782, 0.738, 21.524], [1.783, 3.264, 21.712], [7.033, 0.772, 23.48], [5.785, 7.136, 14.584], [5.578, 2.038, 17.574], [9.065, 9.557, 18.808], [7.031, 7.397, 22.0], [3.53, 6.023, 23.472], [3.949, 6.664, 15.724], [3.697, 8.387, 16.947], [1.782, 9.981, 23.105], [3.533, 8.831, 23.532], [8.78, 0.733, 21.521], [5.285, 1.006, 19.281], [6.775, 10.073, 19.493], [9.722, 4.499, 16.606], [1.243, 10.007, 18.225], [7.144, 7.208, 19.883], [6.308, 3.882, 16.991], [3.532, 0.773, 23.476], [1.782, 8.514, 21.713], [4.807, 3.883, 15.53], [5.283, 5.99, 21.519], [1.699, 6.043, 19.286], [3.532, 2.148, 22.005], [8.782, 3.259, 21.716], [5.282, 4.732, 23.101], [7.029, 3.583, 23.531], [3.531, 7.399, 22.002], [1.223, 0.428, 16.432], [7.031, 8.831, 23.527], [3.293, 4.886, 16.348], [3.565, 1.844, 19.917], [0.033, 3.58, 23.531], [6.989, 2.051, 19.939], [5.283, 9.982, 23.104], [8.784, 8.51, 21.713], [0.029, 6.021, 23.481], [8.574, 0.882, 19.459], [1.957, 4.586, 17.952], [8.786, 5.982, 21.52], [0.145, 3.268, 17.923], [1.776, 5.987, 21.522], [3.533, 3.582, 23.53], [-0.156, 4.696, 19.359], [5.407, 6.115, 19.318], [0.032, 7.394, 22.006], [0.053, 7.25, 19.784], [8.749, 5.93, 19.363], [5.402, 7.63, 18.054], [0.033, 8.83, 23.532], [7.032, 6.024, 23.472], [4.788, 1.258, 14.61], [1.782, 4.731, 23.104], [7.031, 2.146, 22.006], [7.252, 2.754, 15.425], [4.69, 4.812, 17.967], [0.032, 2.145, 22.005], [5.282, 3.265, 21.71], [0.02, 1.862, 19.822], [2.255, 8.128, 12.961], [1.729, 1.94, 17.663], [5.285, 0.739, 21.523], [8.782, 4.73, 23.104], [0.03, 0.77, 23.476], [7.183, 4.863, 18.681], [0.009, 8.446, 18.057], [1.883, 4.246, 15.161], [10.161, 2.367, 13.173], [5.227, 0.348, 16.189], [0.741, 4.45, 12.477], [8.633, 6.156, 15.775], [1.912, 7.375, 17.726], [8.473, 1.322, 16.071], [6.896, 6.063, 13.209], [-0.04, 2.013, 15.822], [8.535, 0.174, 14.277], [8.87, 5.124, 11.479], [0.04, 3.92, 14.675], [8.861, 2.126, 17.898], [7.192, 8.788, 18.053], [1.834, 0.965, 19.448], [8.813, 7.169, 17.692], [8.311, 1.536, 12.652], [9.619, 5.552, 14.258], [2.794, 9.89, 15.917], [8.937, 0.518, 11.219]]}, "run_times": ["melt and quench of 2 cells with the learned potential PET-MAD, 64 runs (165 atoms): 1,986 to 4,777 s each on 4 vCPUs (AMD EPYC, Intel Xeon).", "r²SCAN relaxation, 128 runs (165 atoms): 116 to 967 s each on 16 vCPUs (AMD EPYC, Intel Xeon).", "HSE06 single point, 4 runs (165 atoms): 430 to 681 s each on 16 vCPUs (AMD EPYC)."]}